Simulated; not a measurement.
{"formula": "YSeF", "space_group": "P2_1/m", "property": "point defect", "of": {"defect": "F vacancy", "site": ["F", "2e", 0.9128, 0.25, 0.6935]}, "method": {"name": "DD-RSH-CAM supercell at one k-point, with the atoms held where r²SCAN left them after a search in PBEsol, and corrected for its size", "program": "VASP 6.6.1, with our DFT code for the band gap and the permittivities, and pydefect 0.10.1 for the correction", "known_error": "Seven anion vacancies' levels were 0.2 eV from measured ones on average."}, "notes": ["VASP then ran DD-RSH-CAM on four of the defect's structures and on the perfect cell, with the atoms held. Those are the states that were stable in r²SCAN or might become so, and the hybrid hasn't tested any other charge. The valence-band top is the perfect cell's highest level, moved by r²SCAN's step from its k-point to the true top, and the gap of 3.7 eV is DD-RSH-CAM's by our DFT code. DD-RSH-CAM's share of exact exchange falls from 100% at short range to 21% at long range, which is the inverse of the crystal's electronic permittivity, and is half way between at 0.4 Å.", "A shallow level's depth isn't the hybrid's own, since the model takes its mass and permittivity from the study in r²SCAN. In our tests on seven alkali halides, DD-RSH-CAM's gap was within 0.45 eV of the measured one in five, and 0.8 and 1.3 eV too wide in the two fluorides. So this gap may be too wide, and levels may lie nearer one edge or both than is given.", "The remaining notes are on the crystal's structure and ground state.", "The gap in r²SCAN is typically 20 to 30% too narrow, by our tests."], "caution": "Some of these results are doubtful; see the notes after them.", "values": {"host_band_gap_eV": 3.71, "stable_charges": [1, 0], "transition_levels": [{"charges": "+1/0", "above_valence_band_eV": 3.64, "below_conduction_band_eV": 0.07, "kind": "shallow donor"}]}, "structure": {"cell": {"a": 9.982, "b": 4.086, "c": 13.033, "beta": 104.73}, "sites": [["Y", "2e", 0.0389, 0.25, 0.3799], ["Y", "2e", 0.377, 0.25, 0.8864], ["Y", "2e", 0.5443, 0.25, 0.3726], ["Y", "2e", 0.8831, 0.25, 0.8609], ["Se", "2e", 0.1602, 0.25, 0.9885], ["Se", "2e", 0.3289, 0.25, 0.4819], ["Se", "2e", 0.5868, 0.25, 0.7708], ["Se", "2e", 0.7579, 0.25, 0.2642], ["F", "2e", 0.0859, 0.25, 0.2062], ["F", "2e", 0.5503, 0.25, 0.0444], ["F", "2e", 0.9128, 0.25, 0.6935], ["F", "2e", 1.0189, 0.25, 0.5501]], "relaxed_in": "r²SCAN", "starting_structure": "a calculated one from the Materials Project"}, "ground_state": {"method": "r²SCAN", "program": "our DFT code", "energy_above_hull_meV_per_atom": 12, "magnetic_order": "none"}, "notes_on_the_results": {"notes": ["Charges from +1 to −1 were calculated, in a supercell of 72 atoms whose images lie 10.0 Å apart. There, at one mean-value k-point, away from Γ, VASP relaxed nine defect structures with PBEsol, and then, with r²SCAN, the best at each charge that the defect held. A relaxation stops, often at its first step in the second functional, once it is predicted to gain under 4 meV more in the first or 8 meV in the second, and that gain is counted. One that runs out of steps may have up to 50 meV left. The size correction (after Kumagai and Oba) uses a static permittivity of 12.8 to 13.7 by axis. Of three sites it is on the one that is lowest at a charge of +1, by 0.01 and 1.45 eV in PBEsol. Its other charges were started only there, and on another site its levels may differ. Of the four sites that F has, only three were calculated.", "As the Fermi level rises through the gap, the defect's charge goes from +1 to 0. (+1/0) is shallow: no deeper state of its electron was found, and a hydrogen-like model with a calculated band mass of 0.93 free-electron masses binds it by roughly 0.072 eV. No negative state was found to be stable in the gap.", "Counting from the valence-band top, the study from r²SCAN's energies, in HSE06's gap of 3.1 eV, has (+1/0) shallow, about 0.072 eV from the conduction-band bottom by a hydrogen-like model.", "At a charge of +1, one F atom nearby moves 2.1 Å, into the empty site (so that the vacancy is then on that atom's site), and then has 3 Y at 2.28 to 2.51 Å and 2 F at 2.54 Å.", "These further numbers aren't settled. Another state at a charge of 0 isn't counted, since some of the charge is in a band. If it is counted, then by DD-RSH-CAM's own states, at +1, 0 and −1, (+1/0) lies 0.03 eV below the conduction-band bottom. The energy of so spread an electron depends on the cell. At its one k-point, the perfect crystal's lowest empty level lies 0.34 eV above the conduction-band bottom, and the electron gains up to 0.32 eV by exchange with itself.", "At a charge of +1 the vacancy has moved from the site that is named to a neighbouring one, which may be of another kind. Only the nearest neighbours are listed, so longer bonds may be left out."]}, "run_times": {"this_property": ["Our DFT code, r²SCAN DFPT permittivity and Born charges with their ground state (24 atoms, 36 k-points, further k-points of its own for the field's response): 75 s on 16 vCPUs (AMD EPYC).", "Our DFT code, RPA@r²SCAN dielectric matrix at one q-point with its ground state (24 atoms, 2 k-points, 2,145 empty bands, 100 eV screening cutoff): 92 s on 16 vCPUs (AMD EPYC).", "Our DFT code, DD-RSH-CAM single point (24 atoms, 18 k-points): 3.8 min on 16 vCPUs (AMD EPYC).", "Our DFT code, DD-RSH-CAM's screened stand-in single point with band energies (24 atoms, 18 k-points, bands at 2 k-points): 4.6 min on 16 vCPUs (AMD EPYC).", "Our DFT code, r²SCAN single point (24 atoms, 18 k-points): 19 s on 4 vCPUs (AMD EPYC).", "Our DFT code, HSE06 single point with band energies (24 atoms, 18 k-points, bands at 2 k-points): 4.5 min on 16 vCPUs (AMD EPYC).", "Our DFT code, r²SCAN single point with band energies (24 atoms, 36 k-points, bands at 4 k-points): 11 s on 16 vCPUs (AMD EPYC).", "Our DFT code, r²SCAN DFPT Γ-point phonons, permittivity and Born charges with their ground state (24 atoms, 36 k-points, further k-points of its own for the field's response): 3.0 min on 16 vCPUs (AMD EPYC).", "pydefect, finite-size charge corrections, 10 runs: 2 to 3 s each on 4 vCPUs (AMD EPYC), summing to 27 s.", "Its runs, timed or not, include those on the perfect crystal, and the semilocal search for the defect's structures."]}}